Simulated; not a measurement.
{"formula": "BaGaH5", "space_group": "P2_1", "property": "orbital make-up of the electronic states", "method": {"name": "r²SCAN, with Löwdin's projections of the states", "program": "our DFT code", "known_error": "In our tests on 61 crystals, our DFT code and VASP agreed within 0.05 eV on a centre and 1 point on a share nine times in ten, but another choice of orbitals often changes a share by 10 to 60% of itself, and typically moves a centre by 0.1 eV, or by 0.3 for an early metal's d and 0.7 for a metal's p."}, "notes": ["Our DFT code projects the states on free atoms' orbitals, made orthogonal by Löwdin's method, and our own script averages over energy, so counts and shares are approximate.", "A shell's centre is the mean energy of the middle 80% of its filled states, over all its element's atoms, and its marks are the means around their 10% and 90% points. Its count includes its share of the bonds, so a formally empty shell has one too.", "Energies are from the valence-band top, and states are counted down to −12 eV, or −17 for Ba 5p, Ga 4s and Ga 4p. A shell may have gaps between its marks, so its centre is a mean and needn't be a level. Weight in a distant band can pull a mark far out, and the centre too.", "The shares of the highest filled and the lowest empty state are means over any states that are degenerate with them. Those within 0.3 eV can differ, since a flatter band nearby can outweigh that state.", "The rest of the states lies in shells that aren't named, such as most elements' outer s, or in no orbital, as between the atoms. Most metals' empty p shells aren't projected on, so their neighbours' counts and shares take in part of that weight.", "The empty d shell of Ba is projected on for the shares, and not for the counts.", "The d shell of Ba is wide enough to take in part of the neighbours' states, so its weight in the filled states can be too high.", "These states are calculated without spin–orbit coupling, which would split Ba 5p.", "The remaining notes are on the crystal's structure and ground state.", "The gap in r²SCAN is typically 20 to 30% too narrow, by our tests."], "structure": {"cell": {"a": 4.991, "b": 4.564, "c": 8.623, "beta": 90.03}, "sites": [["Ba", "2a", 0.2491, 0, 0.3375], ["Ga", "2a", 0.2514, 0.0892, 0.8586], ["H", "2a", -0.0037, 0.9839, 0.7627], ["H", "2a", 0.2477, 0.9724, 0.0283], ["H", "2a", 0.2507, 0.4965, 0.5162], ["H", "2a", 0.2513, 0.4359, 0.8415], ["H", "2a", 0.4894, 0.4842, 0.2333]], "relaxed_in": "r²SCAN", "starting_structure": "a calculated one from the Materials Project"}, "values": {"filled_shells": {"Ba 5p": {"electrons_per_atom": 6.0, "centre_eV": -11.61, "lower_mark_eV": -11.8, "upper_mark_eV": -11.0}, "Ga 4s": {"electrons_per_atom": 0.9, "centre_eV": -6.46, "lower_mark_eV": -7.0, "upper_mark_eV": -5.6}, "Ga 4p": {"electrons_per_atom": 2.1, "centre_eV": -2.11, "lower_mark_eV": -3.5, "upper_mark_eV": -1.2}, "H 1s": {"electrons_per_atom": 1.3, "centre_eV": -2.1, "lower_mark_eV": -6.4, "upper_mark_eV": -0.4}}, "shares_within_0.3_eV_of_the_valence_band_top_percent": {"H 1s": 69, "Ba 5d": 18, "Ga 4p": 8, "the rest": 4}, "shares_within_0.3_eV_of_the_conduction_band_bottom_percent": {"Ba 5d": 73, "Ga 4s": 9, "Ga 4p": 8, "H 1s": 6, "the rest": 4}, "shares_of_the_highest_filled_state_percent": {"H 1s": 75, "Ga 4p": 13, "Ba 5d": 11, "the rest": 2}, "shares_of_the_lowest_empty_state_percent": {"Ba 5d": 74, "Ga 4s": 10, "Ga 4p": 6, "H 1s": 6, "the rest": 4}}, "ground_state": {"method": "r²SCAN", "program": "our DFT code", "energy_above_hull_meV_per_atom": 0, "magnetic_order": "none"}, "notes_on_the_results": {"notes": ["The highest energy at which Ba 5p holds most of the states is −11.38 eV, and the next band begins 4.05 eV above that.", "The remaining notes are on the crystal's structure and ground state.", "The crystal's structure is within 0.1 Å of space group Pmn2_1."]}, "run_times": {"this_property": ["Our DFT code, r²SCAN single point with density of states, 2 runs (14 atoms, 90 k-points, 924-point k-mesh for the density of states): 25 to 29 s each on 16 vCPUs (AMD EPYC).", "Of these, the runs added for the analysis of the shells (methods run: r²SCAN) used 6.7 vCPU-minutes.", "Of these, the runs added for the analysis of the band edges (methods run: r²SCAN) used 7.7 vCPU-minutes.", "A calculation may also rest on runs that weren't added for it."]}}